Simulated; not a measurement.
{"material": "Im-3m Cr(110) on Pm-3m LaAlO₃(110)", "family": "metals on semiconductors and insulators", "design": {"substrate": "LaAlO3 Pm-3m", "film": "Cr", "fit": 1}, "method": "One abrupt interface between two stoichiometric slabs in vacuum, at 0 K, with the film strained to the substrate. Indices are on the axes of each space group's standard setting. Each crystal was relaxed beforehand in r²SCAN+rVV10 in VASP. The learned potential PET-MAD ranked its faces and endings, and with D3 chose the arrangement, and but for magnetic metals and some other magnets set the film's thinning and inner displacements and each slab's far face, which DFT holds as they are. r²SCAN+rVV10 in our DFT code (PAW, 480 eV, dipole correction) relaxed up to 6 Å on each side of the interface, and the same atoms of each slab alone, for up to three pairs of endings. The values are those of the pair with the highest work of separation less the cost of its two cuts, which is the potential's less what the bare slabs gain in DFT. Band edges are those of the unstrained bulk crystals in HSE06, plus any spin–orbit shift from r²SCAN in VASP, lined up by the atoms' potentials in each slab's middle, and followed to the interface along any field there.", "check_against_measurements": {"summary": "The barriers were compared with published measurements on 249 pairs, whatever face was measured and with a pair's two barriers related by its measured gap, and were 0.45 eV off for electrons and 0.53 for holes (root mean square), with the largest misses on wide gaps. Their differences between two substrates under one metal beat predicting none, though for electrons only narrowly without the gaps of over 5 eV, but those between two metals on one substrate didn't: they were 0.44 eV off against 0.38, though 70% of those measured at 0.2 eV or more had the right sign. The works were compared with those of 62 pairs, mostly from liquid drops on ceramics or glass and then raised by 28% (the median by which the solid metals' calculated surface energies exceed their liquids' measured surface tensions), and were 0.76 J/m² too high on average, most of all on nitrides, SiC and diamond, and their differences were worse than predicting none (1.04 against 0.54 J/m²). The dipole is unchecked. Where two metals' barriers were calculated to differ by 0.65 eV or more, the measured difference was typically a third of that, so a ranking of metals is the calculation's, and may not hold in real contacts. The 25 electron barriers that were calculated at 0.6 eV or less, with 1.5 eV or more for holes, were 0.5 eV too low on average. About a fifth of the library was added after this comparison: most of its magnets, ordered alloys and semimetals, every crystal of over 24 atoms, and those with Pr, Nd or a noble gas. Eleven electron barriers with those metals, seven of them Cr's, were then 0.77 eV off, or 0.43 without Cr on BN, which was 2.2 eV too low. Three more were stopped unfinished.", "properties": {"electron barrier": {"bar": "missed, with an error in a change of substrate of 0.63 eV, against a bar of 0.40 and 1.31 for predicting no change", "least_change_taken_as_resolved": "0.65 eV"}, "hole barrier": {"bar": "missed, with an error in a change of substrate of 0.80 eV, against a bar of 0.40 and 1.71 for predicting no change", "least_change_taken_as_resolved": "0.8 eV"}}, "failed": {"a barrier's change between two metals on one substrate": "an error of 0.44 eV, against a bar of 0.40 and 0.38 for predicting no change", "work of separation": "an error in a change of 1.04 J/m², against a bar of 0.45 and 0.54 for predicting no change"}}, "known_limit": "Against measurements of liquid metals on crystals with a gap, this method's works of separation did worse than predicting no change. They are those of ideal, clean faces, and can be many times the measured ones, above all on diamond, SiC and nitrides.", "warnings": ["r²SCAN makes chromium's moments several times too large, and its real order is a spin-density wave, so these values needn't be real chromium's.", "Chromium's calculated lattice constant is 2.3% over the measured one, so the strains aren't real chromium's.", "Nothing tests how far the two crystals would react in time, or whether this interface could be grown. Other faces, endings or oxygen contents can give very different values."], "caution": "Some of these results are doubtful; see the notes after them.", "substrate": {"formula": "LaAlO3", "space_group": "Pm-3m", "lattice_lengths_A": [3.775, 3.775, 3.775], "face": "(110)", "cells_in_the_ending": 1, "outer_planes_before_relaxing": "O, LaAlO at 1.3 Å, O₂ at 2.7 Å (the cut goes through a plane of O₂, and leaves it partly filled, with O)", "on_the_relaxed_bare_face": "each element's outermost atom lies at a depth of 0.0 Å for O, 0.9 Å for La and 1.1 Å for Al", "hse06_gap_eV": 4.87, "r2scan_rvv10_gap_without_spin_orbit_coupling_eV": 4.0, "spin_orbit_coupling_included": true, "bare_ionisation_energy_eV": 7.39, "bare_electron_affinity_eV": 2.52}, "film": {"formula": "Cr", "space_group": "Im-3m", "lattice_lengths_A": [2.951, 2.951, 2.951], "face": "(110)", "cells_in_the_ending": 1, "outer_planes_before_relaxing": "Cr₂, Cr₂ at 2.1 Å", "space_group_note": "The group is that without the spins. The cell was relaxed in a magnetic order of lower symmetry.", "note": "The lattice lengths are the unstrained crystal's, and the bare levels the strained film's.", "bare_work_function_eV": 4.42}, "fit": "3 cells of Cr(110) on 2 of LaAlO₃(110), with [1-11] along [1-10], in 40.3 Å² and 106 atoms; the film is strained by +4.5% and +4.5% in the plane and −4.9% along its normal", "values": {"electron_barrier_eV": 0.9, "hole_barrier_eV": 3.97, "work_of_separation_J_per_m2": 2.13, "shortest_distance_across_A": 2.03, "interface_dipole_eV": 0.99}, "standard_errors": {}, "definitions": {"electron_barrier_eV": "The substrate's conduction edge less the Fermi level.", "hole_barrier_eV": "The Fermi level less the substrate's valence edge.", "work_of_separation_J_per_m2": "The energy to part the interface into two relaxed slabs, with the film still strained.", "shortest_distance_across_A": "The shortest distance between an atom of the substrate and one of the film.", "interface_dipole_eV": "How far joining raises the film's levels against the substrate's, from where a common vacuum level puts them."}, "search": ["the learned potential PET-MAD, with D3's dispersion, relaxed 32 placings, and has a work of separation of 2.69 J/m² for this one", "LaAlO₃ ends, before relaxing and in one cell of its face, in O, LaAlO at 1.3 Å, O₂ at 2.7 Å (the cut goes through a plane of O₂, and leaves it partly filled, with O)", "Cr ends, before relaxing and in one cell of its face, in Cr₂, Cr₂ at 2.1 Å", "the potential has no spin, and was given V in place of Cr", "in the search, magnetic Cr kept its bulk's structure throughout"], "other_endings": [], "bonding": "shortest distance across 2.03 Å (Cr–O, the film's atom first); contacts within 1.17 times their covalent radii and 0.7 Å of both atoms' shortest: Cr–O 9.9 per nm² at 2.03–2.07 Å, Cr–La 5.0 per nm² at 3.14–3.45 Å", "magnetism": ["bulk Cr is antiferromagnetic, with 2.7 µB on Cr, which came lowest from 3 collinear starts in VASP's r²SCAN before it was relaxed, by 293 meV for each magnetic atom; longer and non-collinear orders weren't tried, and the real crystal's may differ", "in our DFT code's spheres, which differ from VASP's, its magnetic atoms nearest the interface have 2.6 to 3.1 µB on Cr, against 3.2 µB on Cr at the bare face; inside the slab they have 2.6 to 2.7 µB on Cr", "Cr's cells are counted as magnetic ones, and its slab's moments needn't cancel", "with spins started as in the bulk, the joined cell has 1.5 µB, and its parts 0.0"], "moments_of_the_structures_atoms_bohr_magnetons": [-0.0, -0.0, -0.0, 0.0, 0.0, 0.0, 0.0, -0.0, 0.0, 0.0, 0.0, 0.0, -0.0, 0.0, 0.0, 0.0, 0.0, 0.0, 0.0, 0.0, 0.0, 0.0, 0.0, 0.0, 0.0, -0.0, 0.0, 0.0, 0.0, -0.0, 0.0, 0.03, 0.0, 0.02, 0.01, -0.0, 0.0, 0.0, 0.0, 0.0, 0.0, 0.0, 0.0, 0.0, 0.0, 0.0, 0.0, 0.0, 0.0, 0.0, 0.0, 0.0, -0.0, 0.0, -0.0, 0.0, 0.0, -0.0, 0.0, -0.0, -0.0, 0.0, -0.0, 0.0, 0.0, -0.0, 0.02, 0.0, 0.01, 0.01, 3.16, -3.15, 2.63, -2.63, 2.65, -2.64, 2.73, -2.73, 2.8, -2.7, 2.65, -2.56, 3.16, -3.15, 2.63, -2.62, 2.66, -2.64, 2.74, -2.73, 2.74, -2.59, 2.66, -3.07, 3.16, -3.15, 2.63, -2.62, 2.65, -2.64, 2.75, -2.71, 2.78, -2.61, 3.14, -2.57], "structure": {"cell_A": [[0.0, 5.338, 0.0], [-7.55, 0.0, 0.0], [0.0, 0.0, 43.2]], "symbols": "O La Al O O O La Al O O O La Al O O O La Al O O O La Al O O O La Al O O O La Al O O O La Al O O O La Al O O O La Al O O O La Al O O O La Al O O O La Al O O O La Al O O Cr Cr Cr Cr Cr Cr Cr Cr Cr Cr Cr Cr Cr Cr Cr Cr Cr Cr Cr Cr Cr Cr Cr Cr Cr Cr Cr Cr Cr Cr Cr Cr Cr Cr Cr Cr", "substrate_atoms": 70, "positions_from_the_learned_potential_A": [[-1.89, 4.32, 6.78], [-3.77, 5.28, 7.74], [-1.89, 2.82, 7.85], [-3.77, 2.53, 7.68], [-1.89, 1.28, 8.99], [-1.89, 3.9, 9.3], [-3.78, 2.65, 10.49], [-1.89, 0.0, 10.46], [-3.77, 0.02, 10.46], [-1.89, 4.06, 11.87], [-1.89, 1.38, 11.75], [-3.77, 0.0, 13.14], [-1.89, 2.67, 13.14], [-3.77, 2.67, 13.14], [-1.89, 1.33, 14.47], [-1.89, 4.0, 14.47], [-3.77, 2.67, 15.81], [-1.89, 0.0, 15.81], [-3.77, 0.0, 15.81], [-1.89, 4.0, 17.14], [-1.89, 1.33, 17.14], [-3.77, 0.0, 18.48], [-1.89, 2.67, 18.48], [-3.77, 2.67, 18.48], [-1.87, 1.35, 19.85], [-1.91, 4.0, 19.83], [-3.78, 2.67, 21.11], [-1.88, 5.33, 21.13], [-3.78, 0.05, 21.15], [-1.94, 3.98, 22.48], [-1.82, 1.29, 22.56], [-3.77, 5.32, 23.68], [-1.91, 2.65, 23.82], [-3.79, 2.52, 23.79], [-2.08, 3.89, 25.21], [-5.66, 4.32, 6.78], [-7.55, 5.28, 7.74], [-5.66, 2.82, 7.85], [-7.55, 2.53, 7.68], [-5.66, 1.28, 8.99], [-5.66, 3.9, 9.3], [-0.0, 2.65, 10.49], [-5.66, 0.0, 10.46], [-7.55, 0.02, 10.46], [-5.66, 4.06, 11.87], [-5.66, 1.38, 11.75], [0.0, 0.0, 13.14], [-5.66, 2.67, 13.14], [0.0, 2.67, 13.14], [-5.66, 1.33, 14.47], [-5.66, 4.0, 14.47], [0.0, 2.67, 15.81], [-5.66, 0.0, 15.81], [0.0, 0.0, 15.81], [-5.66, 4.0, 17.14], [-5.66, 1.33, 17.14], [0.0, 0.0, 18.48], [-5.66, 2.67, 18.48], [0.0, 2.67, 18.48], [-5.68, 1.36, 19.87], [-5.64, 4.01, 19.82], [-7.54, 2.67, 21.14], [-5.67, 5.33, 21.14], [-7.55, 5.29, 21.14], [-5.62, 3.95, 22.46], [-5.73, 1.26, 22.6], [-7.52, 5.29, 23.72], [-5.64, 2.65, 23.89], [-0.0, 2.77, 23.83], [-5.48, 4.34, 25.11], [-5.03, 5.08, 36.42], [-0.0, 4.19, 36.42], [-6.29, 3.3, 34.44], [-6.29, 0.64, 34.44], [-5.03, 5.08, 32.45], [-0.0, 4.19, 32.45], [-6.29, 3.3, 30.47], [-6.29, 0.64, 30.47], [-5.03, 5.08, 28.49], [-0.0, 4.19, 28.49], [-6.29, 3.3, 26.5], [-6.29, 0.64, 26.5], [-0.0, 1.52, 36.42], [-2.52, 0.64, 36.42], [-1.26, 5.08, 34.44], [-1.26, 2.41, 34.44], [-0.0, 1.52, 32.45], [-2.52, 0.64, 32.45], [-1.26, 5.08, 30.47], [-1.26, 2.41, 30.47], [-0.0, 1.52, 28.49], [-2.52, 0.64, 28.49], [-1.26, 5.08, 26.5], [-1.26, 2.41, 26.5], [-2.52, 3.3, 36.42], [-5.03, 2.41, 36.42], [-3.78, 1.52, 34.44], [-3.78, 4.19, 34.44], [-2.52, 3.3, 32.45], [-5.03, 2.41, 32.45], [-3.78, 1.52, 30.47], [-3.78, 4.19, 30.47], [-2.52, 3.3, 28.49], [-5.03, 2.41, 28.49], [-3.78, 1.52, 26.5], [-3.78, 4.19, 26.5]], "relaxed_positions_A": [[-1.89, 4.32, 6.78], [-3.77, 5.28, 7.74], [-1.89, 2.82, 7.85], [-3.77, 2.53, 7.68], [-1.89, 1.28, 8.99], [-1.89, 3.9, 9.3], [-3.78, 2.65, 10.49], [-1.89, 0.0, 10.46], [-3.77, 0.02, 10.46], [-1.89, 4.06, 11.87], [-1.89, 1.38, 11.75], [-3.77, 0.0, 13.14], [-1.89, 2.67, 13.14], [-3.77, 2.67, 13.14], [-1.89, 1.33, 14.47], [-1.89, 4.0, 14.47], [-3.77, 2.67, 15.81], [-1.89, 0.0, 15.81], [-3.77, 0.0, 15.81], [-1.89, 4.0, 17.14], [-1.89, 1.33, 17.14], [-3.77, 0.0, 18.48], [-1.89, 2.67, 18.48], [-3.77, 2.67, 18.48], [-1.91, 1.36, 19.85], [-1.87, 4.03, 19.79], [-3.77, 2.67, 21.15], [-1.89, 5.33, 21.15], [-3.78, -0.03, 21.15], [-1.82, 3.96, 22.43], [-1.91, 1.27, 22.59], [-3.75, 5.32, 23.82], [-1.89, 2.72, 23.8], [-3.77, 2.72, 23.69], [-1.84, 4.07, 25.08], [-5.66, 4.32, 6.78], [-7.55, 5.28, 7.74], [-5.66, 2.82, 7.85], [-7.55, 2.53, 7.68], [-5.66, 1.28, 8.99], [-5.66, 3.9, 9.3], [-0.0, 2.65, 10.49], [-5.66, 0.0, 10.46], [-7.55, 0.02, 10.46], [-5.66, 4.06, 11.87], [-5.66, 1.38, 11.75], [0.0, 0.0, 13.14], [-5.66, 2.67, 13.14], [0.0, 2.67, 13.14], [-5.66, 1.33, 14.47], [-5.66, 4.0, 14.47], [0.0, 2.67, 15.81], [-5.66, 0.0, 15.81], [0.0, 0.0, 15.81], [-5.66, 4.0, 17.14], [-5.66, 1.33, 17.14], [0.0, 0.0, 18.48], [-5.66, 2.67, 18.48], [0.0, 2.67, 18.48], [-5.64, 1.38, 19.87], [-5.68, 4.05, 19.77], [-7.56, 2.66, 21.14], [-5.66, 5.33, 21.15], [-7.55, 5.41, 21.12], [-5.74, 3.92, 22.39], [-5.63, 1.24, 22.62], [-7.54, 5.32, 23.79], [-5.66, 2.72, 23.79], [-0.01, 2.56, 23.81], [-5.65, 4.14, 25.02], [-4.44, 4.63, 36.77], [0.6, 3.74, 36.77], [-5.69, 2.85, 34.79], [-5.69, 0.18, 34.79], [-4.44, 4.63, 32.81], [0.6, 3.74, 32.81], [-5.7, 2.85, 30.74], [-5.69, 0.18, 30.74], [-4.44, 4.62, 28.68], [0.6, 3.74, 28.66], [-5.72, 2.83, 26.61], [-5.62, 0.18, 26.55], [0.6, 1.07, 36.77], [-1.92, 0.18, 36.77], [-0.66, 4.63, 34.79], [-0.66, 1.96, 34.79], [0.6, 1.07, 32.81], [-1.92, 0.18, 32.81], [-0.65, 4.63, 30.75], [-0.65, 1.96, 30.74], [0.62, 1.07, 28.66], [-1.92, 0.19, 28.71], [-0.73, 4.69, 26.71], [-0.67, 1.91, 26.57], [-1.92, 2.85, 36.77], [-4.44, 1.96, 36.77], [-3.18, 1.07, 34.79], [-3.18, 3.74, 34.79], [-1.92, 2.85, 32.81], [-4.44, 1.96, 32.81], [-3.18, 1.07, 30.75], [-3.18, 3.74, 30.75], [-1.91, 2.85, 28.7], [-4.45, 1.97, 28.67], [-3.16, 1.07, 26.71], [-3.08, 3.63, 26.62]], "largest_force_eV_per_A": 0.042}, "notes_on_the_results": {"warnings": ["LaAlO₃'s bare levels, and so the dipole, are those of its partly filled plane, and may be far from a real surface's. So may the line-up, where the crystals hardly bond."]}, "run_times": ["structure search with the learned potential PET-MAD and D3 (106 atoms): 155 s on 16 vCPUs (AMD EPYC).", "r²SCAN+rVV10 potentials and edges of a bulk crystal in our DFT code (5 atoms): 4 s on 16 vCPUs (AMD EPYC).", "HSE06 band edges of a bulk crystal in our DFT code (5 atoms): 5 s on 16 vCPUs (AMD EPYC).", "r²SCAN+rVV10 relaxation of a slab in our DFT code, 5 runs (36 to 106 atoms): 53 to 3,769 s each on 16 vCPUs (Intel Xeon).", "r²SCAN+rVV10 single point of a slab in our DFT code, 3 runs (36 to 106 atoms): 94 to 1,178 s each on 16 vCPUs (Intel Xeon)."]}